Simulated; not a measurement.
{"material": "Al(111) on LaB₆(111) (calcium hexaboride structure)", "family": "metal films on borides", "design": {"metal": "Al(111)", "substrate": "LaB6(111)"}, "interface": "Al(111) on LaB₆(111) (calcium hexaboride structure)", "metal_structure": "fcc", "model": "A clean film on a clean face, at 0 K. It is strained to a common cell with at least six of its atoms to a layer, and never to a smaller one or a multiple of that, even where the two lattices match, so it usually meets the face at many different sites. The work of adhesion is the work to part them, or twice the metal's surface energy if that is less. The contact angle follows from it by the Young–Dupré equation.", "method": "r²SCAN+rVV10 with PAW at 450 eV, in the DFT code. The learned potential PET-MAD searched for the face's reconstruction and the film's placing, and DFT relaxed the lowest that it found, with the ceramic's lower half held and the film's outer layers rigid. There is no dipole correction. Each material's crystal and surface energy, and an insulator's band edges, were calculated once beforehand, and aren't among this design's timed runs.", "check_against_measurements": {"summary": "The work of adhesion was compared with published wetting, mostly read at second hand (Samsonov 1973, Passerone 2006 and 2007, and others). Nearly all is of liquid drops, whose works were divided by 0.78, the median ratio of the liquids' measured tensions to the calculated surface energies. On 18 pairs, changes were 1.21 J/m² off, against 1.36 for predicting none. All 18 were calculated to wet fully, though 13 were measured at over 90°, perhaps on oxidised faces. Each value is then twice the metal's surface energy, whatever the substrate. With one disputed pair, Cu on TiB₂, the method is no better than predicting no change. The height is unchecked. Those pairs are all on TiB₂, ZrB₂ and HfB₂, so the other borides are unchecked, as are films of Sb, Bi and compounds.", "properties": {"work of adhesion": {"bar": "missed, with an error in a change of 1.21 J/m² where at most 0.45 was allowed, and 55% of signs right where 80% were needed", "least_change_taken_as_resolved": "1.3 J/m²"}}}, "work_of_adhesion_J_per_m2": 1.38, "work_to_part_J_per_m2": 1.38, "work_to_part_before_sides_relax_J_per_m2": 2.12, "work_to_part_by_PET_MAD_J_per_m2": 1.11, "contact_angle_degrees": 70, "metal_surface_energy_J_per_m2": 1.03, "ceramic_surface_energy_mean_of_both_faces_J_per_m2": 1.83, "first_layer_above_highest_ceramic_atom_angstrom": 1.88, "first_layer_to_nearest_ceramic_atom": {"Al–B": {"least_angstrom": 2.27, "mean_angstrom": 2.36}, "Al–La": {"least_angstrom": 3.13, "mean_angstrom": 3.38}}, "in_the_top_angstrom_of_a_cell_of_the_bare_face": "6 B and 1 La", "area_angstrom2": 89.4, "film_principal_strains": [-0.0013, -0.0013], "angle_as_laid_between_film_shortest_in_plane_bond_and_face_shortest_repeat_degrees": 16.1, "k_mesh": [3, 3, 1], "crystals": ["LaB₆ is indexed in Pm-3m, with a = 4.147 Å, as DFT relaxed it. It started from the Crystallography Open Database's entry 2104747, which PET-MAD relaxed first."], "structure_relaxed_by_PET_MAD": {"cell_angstrom": [[8.797, 5.079, 0.0], [-0.0, 10.158, 0.0], [0.0, 0.0, 28.048]], "elements": ["B", "B", "B", "B", "B", "B", "B", "B", "B", "La", "La", "La", "B", "B", "B", "B", "B", "B", "B", "B", "B", "B", "B", "B", "B", "B", "B", "B", "B", "B", "La", "La", "La", "B", "B", "B", "B", "B", "B", "B", "B", "B", "B", "B", "B", "B", "B", "B", "B", "B", "B", "La", "La", "La", "B", "B", "B", "B", "B", "B", "B", "B", "B", "B", "B", "B", "B", "B", "B", "B", "B", "B", "La", "La", "La", "B", "B", "B", "B", "B", "B", "B", "B", "B", "Al", "Al", "Al", "Al", "Al", "Al", "Al", "Al", "Al", "Al", "Al", "Al", "Al", "Al", "Al", "Al", "Al", "Al", "Al", "Al", "Al", "Al", "Al", "Al", "Al", "Al", "Al", "Al", "Al", "Al", "Al", "Al", "Al", "Al", "Al", "Al", "Al", "Al", "Al", "Al", "Al", "Al", "Al", "Al", "Al", "Al", "Al", "Al", "Al", "Al", "Al", "Al"], "positions_angstrom": [[3.741, 4.613, 5.5], [6.673, 9.692, 5.5], [0.809, 9.692, 5.5], [5.865, 11.091, 5.501], [0.0, 0.933, 5.501], [2.933, 6.012, 5.501], [7.989, 14.77, 5.502], [2.125, 4.612, 5.502], [5.057, 9.691, 5.502], [2.932, 1.693, 5.956], [5.864, 6.772, 5.956], [8.796, 11.85, 5.956], [4.993, 3.889, 6.272], [7.925, 8.968, 6.272], [2.061, 8.968, 6.272], [5.864, 12.537, 6.272], [8.796, 7.458, 6.272], [2.932, 7.458, 6.272], [6.736, 3.889, 6.273], [0.872, 3.889, 6.273], [3.804, 8.968, 6.273], [6.746, 13.034, 7.732], [0.881, 2.876, 7.732], [3.814, 7.955, 7.732], [5.864, 4.404, 7.731], [8.796, 9.483, 7.731], [2.932, 9.483, 7.731], [4.982, 2.877, 7.731], [7.914, 7.955, 7.731], [2.05, 7.955, 7.731], [0.002, 10.155, 8.316], [2.934, 5.076, 8.316], [5.866, 10.155, 8.316], [2.052, 2.201, 8.723], [4.984, 7.28, 8.723], [7.917, 12.358, 8.723], [2.932, 10.834, 8.723], [5.864, 5.756, 8.723], [-0.0, 5.756, 8.723], [3.812, 2.201, 8.723], [6.744, 7.28, 8.723], [0.88, 7.28, 8.723], [3.81, 11.335, 10.164], [6.75, 6.265, 10.161], [0.874, 6.27, 10.17], [2.93, 2.702, 10.17], [5.872, 7.789, 10.165], [-0.005, 7.792, 10.161], [2.053, 1.178, 10.161], [4.994, 6.265, 10.17], [7.914, 11.346, 10.165], [5.883, 13.528, 10.824], [8.79, 8.456, 10.823], [2.944, 8.474, 10.82], [4.982, 10.65, 11.166], [7.928, 5.594, 11.161], [2.053, 5.59, 11.175], [2.93, 4.061, 11.174], [5.88, 9.144, 11.168], [8.786, 14.225, 11.162], [0.882, 10.652, 11.162], [3.816, 5.586, 11.174], [6.735, 10.675, 11.168], [3.836, 4.553, 12.598], [6.759, 9.665, 12.634], [0.879, 9.63, 12.626], [5.843, 11.174, 12.634], [8.814, 6.102, 12.625], [2.938, 6.122, 12.6], [7.903, 14.737, 12.625], [2.028, 4.561, 12.599], [4.994, 9.627, 12.631], [2.92, 11.709, 12.964], [5.995, 6.822, 12.966], [8.69, 11.931, 12.965], [4.975, 3.871, 13.66], [7.934, 8.998, 13.664], [2.059, 8.962, 13.663], [5.832, 12.526, 13.663], [0.005, 2.378, 13.661], [2.962, 7.45, 13.663], [6.736, 14.047, 13.661], [0.869, 3.914, 13.663], [3.826, 8.946, 13.658], [12.956, 17.877, 15.547], [14.437, 20.138, 15.555], [7.943, 16.57, 15.586], [13.228, 22.589, 15.552], [10.228, 18.052, 15.551], [6.76, 19.032, 15.617], [13.095, 15.099, 15.619], [11.731, 20.299, 14.714], [9.005, 20.464, 15.544], [6.53, 11.584, 15.617], [10.524, 22.738, 15.552], [8.078, 13.84, 15.584], [10.371, 15.308, 15.585], [13.555, 16.471, 17.948], [6.747, 13.296, 17.843], [8.795, 15.248, 17.957], [6.1, 16.065, 17.996], [10.847, 17.172, 17.998], [8.125, 17.997, 17.845], [14.154, 23.837, 17.947], [12.873, 19.217, 17.877], [10.19, 19.888, 17.882], [7.474, 20.674, 17.945], [12.112, 21.875, 17.884], [9.433, 12.511, 17.995], [11.512, 14.454, 17.849], [5.86, 10.171, 20.245], [7.89, 12.125, 20.245], [9.92, 14.078, 20.245], [7.213, 14.859, 20.245], [11.95, 16.031, 20.245], [9.243, 16.813, 20.245], [6.537, 17.594, 20.245], [13.98, 17.985, 20.245], [11.273, 18.766, 20.245], [8.567, 19.547, 20.245], [13.303, 20.719, 20.245], [10.597, 21.501, 20.245], [12.627, 23.454, 20.245], [12.401, 17.594, 22.548], [14.431, 19.547, 22.548], [7.664, 16.422, 22.548], [13.754, 22.282, 22.548], [9.694, 18.375, 22.548], [6.988, 19.157, 22.548], [13.078, 14.859, 22.548], [11.724, 20.329, 22.548], [9.018, 21.11, 22.548], [6.311, 11.734, 22.548], [11.048, 23.064, 22.548], [8.341, 13.687, 22.548], [10.371, 15.641, 22.548]]}, "structure_relaxed_by_DFT": {"cell_angstrom": [[8.797, 5.079, 0.0], [-0.0, 10.158, 0.0], [0.0, 0.0, 28.048]], "elements": ["B", "B", "B", "B", "B", "B", "B", "B", "B", "La", "La", "La", "B", "B", "B", "B", "B", "B", "B", "B", "B", "B", "B", "B", "B", "B", "B", "B", "B", "B", "La", "La", "La", "B", "B", "B", "B", "B", "B", "B", "B", "B", "B", "B", "B", "B", "B", "B", "B", "B", "B", "La", "La", "La", "B", "B", "B", "B", "B", "B", "B", "B", "B", "B", "B", "B", "B", "B", "B", "B", "B", "B", "La", "La", "La", "B", "B", "B", "B", "B", "B", "B", "B", "B", "Al", "Al", "Al", "Al", "Al", "Al", "Al", "Al", "Al", "Al", "Al", "Al", "Al", "Al", "Al", "Al", "Al", "Al", "Al", "Al", "Al", "Al", "Al", "Al", "Al", "Al", "Al", "Al", "Al", "Al", "Al", "Al", "Al", "Al", "Al", "Al", "Al", "Al", "Al", "Al", "Al", "Al", "Al", "Al", "Al", "Al", "Al", "Al", "Al", "Al", "Al", "Al"], "positions_angstrom": [[3.741, 4.613, 5.5], [6.673, 9.692, 5.5], [0.809, 9.692, 5.5], [5.865, 11.091, 5.501], [0.0, 0.933, 5.501], [2.933, 6.012, 5.501], [7.989, 14.77, 5.502], [2.125, 4.612, 5.502], [5.057, 9.691, 5.502], [2.932, 1.693, 5.956], [5.864, 6.772, 5.956], [8.796, 11.85, 5.956], [4.993, 3.889, 6.272], [7.925, 8.968, 6.272], [2.061, 8.968, 6.272], [5.864, 12.537, 6.272], [8.796, 7.458, 6.272], [2.932, 7.458, 6.272], [6.736, 3.889, 6.273], [0.872, 3.889, 6.273], [3.804, 8.968, 6.273], [6.746, 13.034, 7.732], [0.881, 2.876, 7.732], [3.814, 7.955, 7.732], [5.864, 4.404, 7.731], [8.796, 9.483, 7.731], [2.932, 9.483, 7.731], [4.982, 2.877, 7.731], [7.914, 7.955, 7.731], [2.05, 7.955, 7.731], [0.002, 10.155, 8.316], [2.934, 5.076, 8.316], [5.866, 10.155, 8.316], [2.052, 2.201, 8.723], [4.984, 7.28, 8.723], [7.917, 12.358, 8.723], [2.932, 10.834, 8.723], [5.864, 5.756, 8.723], [0.0, 5.756, 8.723], [3.812, 2.201, 8.723], [6.744, 7.28, 8.723], [0.88, 7.28, 8.723], [3.812, 11.333, 10.157], [6.755, 6.263, 10.159], [0.879, 6.266, 10.168], [2.93, 2.706, 10.168], [5.872, 7.792, 10.157], [-0.005, 7.797, 10.159], [2.047, 1.176, 10.16], [4.987, 6.262, 10.168], [7.909, 11.346, 10.157], [5.867, 13.537, 10.669], [8.79, 8.464, 10.669], [2.936, 8.469, 10.67], [4.98, 10.649, 11.135], [7.926, 5.596, 11.15], [2.048, 5.592, 11.155], [2.93, 4.055, 11.156], [5.881, 9.145, 11.136], [8.784, 14.223, 11.15], [0.884, 10.652, 11.15], [3.819, 5.587, 11.155], [6.733, 10.676, 11.135], [3.832, 4.551, 12.584], [6.758, 9.662, 12.594], [0.885, 9.632, 12.615], [5.847, 11.178, 12.594], [8.809, 6.107, 12.615], [2.938, 6.122, 12.583], [7.9, 14.732, 12.614], [2.025, 4.562, 12.583], [4.989, 9.631, 12.595], [2.93, 11.749, 12.874], [5.953, 6.82, 12.874], [8.711, 11.903, 12.874], [4.969, 3.864, 13.623], [7.935, 9.006, 13.605], [2.075, 8.951, 13.619], [5.827, 12.526, 13.603], [0.007, 2.4, 13.619], [2.965, 7.45, 13.621], [6.715, 14.042, 13.619], [0.861, 3.922, 13.622], [3.832, 8.94, 13.604], [12.938, 17.877, 15.56], [14.443, 20.115, 15.544], [7.938, 16.561, 15.569], [13.237, 22.584, 15.56], [10.198, 18.066, 15.542], [6.768, 19.031, 15.606], [13.092, 15.098, 15.607], [11.728, 20.317, 14.744], [9.01, 20.487, 15.558], [6.526, 11.589, 15.605], [10.545, 22.766, 15.543], [8.082, 13.835, 15.57], [10.37, 15.32, 15.569], [13.552, 16.456, 17.976], [6.73, 13.301, 17.856], [8.794, 15.244, 17.947], [6.101, 16.063, 18.006], [10.849, 17.167, 18.007], [8.144, 18.002, 17.856], [14.163, 23.838, 17.976], [12.873, 19.211, 17.914], [10.189, 19.887, 17.916], [7.465, 20.675, 17.976], [12.116, 21.874, 17.915], [9.431, 12.504, 18.006], [11.508, 14.429, 17.86], [5.862, 10.167, 20.228], [7.892, 12.12, 20.228], [9.922, 14.073, 20.228], [7.215, 14.855, 20.228], [11.952, 16.027, 20.228], [9.245, 16.808, 20.228], [6.538, 17.59, 20.228], [13.982, 17.98, 20.228], [11.275, 18.762, 20.228], [8.568, 19.543, 20.228], [13.305, 20.715, 20.228], [10.598, 21.496, 20.228], [12.628, 23.45, 20.228], [12.403, 17.589, 22.532], [14.433, 19.543, 22.532], [7.666, 16.417, 22.532], [13.756, 22.278, 22.532], [9.696, 18.371, 22.532], [6.989, 19.152, 22.532], [13.079, 14.855, 22.532], [11.726, 20.324, 22.532], [9.019, 21.106, 22.532], [6.313, 11.729, 22.532], [11.049, 23.059, 22.532], [8.343, 13.683, 22.532], [10.373, 15.636, 22.532]]}, "notes_on_the_results": {"warnings": ["The ceramic's highest atom, from which the height is taken, is one B that stands 0.24 Å higher than the top of the bare face. It needn't have risen alone."]}, "run_times": ["search of a film's placings with PET-MAD (136 atoms): 135 s on 16 vCPUs (AMD EPYC).", "r²SCAN+rVV10 relaxation of a slab, 5 runs (52 to 136 atoms): 63 to 166 s each on 16 vCPUs (AMD EPYC, Intel Xeon)."]}